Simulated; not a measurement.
{"formula": "SrSn3O4", "space_group": "P-62c", "property": "band gap under pressure", "method": {"name": "r²SCAN, from cells of slightly less and more volume with the shape and atoms relaxed, at 0 K", "program": "dft", "known_error": "In our tests of r²SCAN on nine mostly stiff crystals without moments, the gap's dE/d ln V was on average 1.0 eV from the measured one and its dE/dP 7 meV per GPa, though a soft crystal's error per GPa can be many times that."}, "notes": ["The slopes leave out spin–orbit coupling, which can change them.", "The remaining notes are on the crystal's structure and ground state.", "The gap in r²SCAN is typically 20 to 30% too narrow, by our tests."], "values": {"gap_slope_with_pressure_meV_per_GPa": -94.4, "gap_slope_with_log_volume_eV": 3.98, "least_direct_gap_slope_with_log_volume_eV": 3.98, "hydrostatic_bulk_modulus_GPa": 42.2}, "structure": {"cell": {"a": 7.501, "c": 5.97}, "sites": [["Sr", "2c", "1/3", "2/3", 0.25], ["Sn", "6h", 0.3423, 0.1632, 0.25], ["O", "2d", "2/3", "1/3", 0.25], ["O", "6g", 0.3898, 0, 0]], "relaxed_in": "r²SCAN", "starting_structure": "a calculated one, made by putting other elements into a structure from the Materials Project or the Crystallography Open Database and relaxing it with the learned potential PET-OMat"}, "ground_state": {"method": "r²SCAN", "program": "dft", "energy_above_hull_meV_per_atom": 72, "band_gap_eV": 2.0, "band_gap_with_spin_orbit_eV": 2.0, "magnetic_order": "none"}, "notes_on_the_results": {"notes": ["With 2% less and more volume (steps of 0.02 in ln V), and the shape and atoms relaxed, the pressure changes by +0.89 and −0.79 GPa, which is a bulk modulus of 42.2 GPa. Each 1% of volume changes a by 0.41% and c by 0.18%.", "The r²SCAN gap changes by −79 meV when squeezed and by +80 meV when stretched, so dE/d ln V is 3.98 eV and dE/dP is −94.4 meV per GPa.", "The gap stays direct, so the least direct gap has nearly the same slope."]}, "run_times": {"this_property": ["r²SCAN relaxation in a fixed cell, 5 runs (16 atoms, 175 k-points): from 8 s (1 step) to 16 s (4 steps) on 16 vCPUs (AMD EPYC), summing to 62 s.", "r²SCAN single point with band energies, 3 runs (16 atoms, 36 k-points, bands at 28 k-points): 20 s each on 4 vCPUs (AMD EPYC), summing to 60 s.", "Together these used 21 vCPU-minutes."]}}